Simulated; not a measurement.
{"formula": "CaO", "space_group": "Fm-3m", "property": "the optical frequencies, with the atoms that move in each", "method": {"name": "lattice dynamics at Γ, starting from the crystal as relaxed in r²SCAN0", "program": "our DFT code", "run_in": "r²SCAN0", "as_run": ["Our DFT code calculated the vibrations at Γ by perturbation theory in r²SCAN0, for the relaxed crystal."], "in_general": "The harmonic frequencies at the zone centre of the primitive cell are calculated in the ground state's own method and magnetic order, for a metal or an insulator. They leave out the longitudinal shift, anharmonicity and the rest of the zone, so they can't show that a crystal is stable. Against 15 or more crystals' measurements, r²SCAN's and HSE06's highest frequency was typically 2 or 3% off, more if soft. Our DFT code gives the force constants, or VASP the forces on displaced atoms, from which our own scripts take them. The scripts impose the crystal's symmetry and the acoustic sum rule, and find the modes."}, "notes": ["Our DFT code calculated the vibrations at Γ by perturbation theory in r²SCAN0, for the relaxed crystal."], "values": {"lowest_optical_vibration_at_Γ_in_cm⁻¹": 297, "highest_vibration_at_Γ_without_the_longitudinal_shift_in_cm⁻¹": 297}, "structure": {"cell": {"a": 4.779}, "sites": [["Ca", "4a", 0, 0, 0], ["O", "4b", 0.5, 0.5, 0.5]], "relaxed_in": "r²SCAN0", "starting_structure": "a measured one from the Crystallography Open Database"}, "notes_on_the_results": {"notes": ["Optical vibrations at Γ in cm⁻¹: 297 (×3). Its kinetic energy is 71% O and 29% Ca. In a polar crystal these are the transverse frequencies.", "Each element's frequency in cm⁻¹, if one of its atoms moved in every primitive cell, all in step, with the other atoms held, as a root mean square over sites and directions: Ca 159 and O 251. That leaves out the forces between an atom and its own copies, the nearest 3.4 Å away, so an atom that moved alone could be far faster. The root mean square of all the frequencies at Γ, with the three acoustic ones as zero, is 210 cm⁻¹."]}, "run_times": {"this_calculation": ["Our DFT code, r²SCAN0 DFPT Γ-point phonons with their ground state (2 atoms, 7×7×7 k-mesh): 13 s on 16 vCPUs (Intel Xeon)."]}}